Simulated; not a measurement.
{"formula": "SrC", "space_group": "C2/m", "property": "one free layer's structure and bands, and the energy to peel it off the crystal", "method": {"name": "r²SCAN+rVV10", "program": "dft", "known_error": "In our tests its exfoliation energies lay within the wide scatter of measurements for three crystals and 35% under the one measurement for a fourth, and of gapless layers only graphene has been compared, whose work function it put 0.3 eV too low."}, "notes": ["The layer's values leave out spin–orbit coupling.", "The layer was relaxed with about 14 Å of vacuum between its images, keeping its symmetry, and wasn't tested for distortions or unstable vibrations. Its cell is converged to about 0.3% by its stress, with any steps made between relaxations in fixed cells.", "The space group and the ground state are the bulk crystal's, as are the sizes of the errors in the later notes, though their warnings about the method hold for the layer too."], "caution": "Some of these results are doubtful; see the notes after them.", "values": {"exfoliation_energy_meV_per_Å2": 59.4, "exfoliation_energy_meV_per_atom": 227, "exfoliation_energy_from_a_better_stacking_meV_per_Å2": 60.5, "layer_band_gap_eV": 0.0, "layer_states_at_fermi_level_per_eV_per_atom": 0.48, "layer_work_function_eV": 3.41, "layer_magnetic_order": "none", "layer_thickness_between_outermost_nuclei_Å": 3.24, "layer_strain_when_freed_percent": {"least": -1.3, "greatest": -0.4}, "layer_spacing_in_the_crystal_Å": 7.23, "shortest_contact_between_layers_Å": 4.46}, "structure": {"free_layer": {"layer_group_in_its_standard_setting": "c2/m11", "cell": {"a": 3.969, "b": 4.272, "gamma": 117.68}, "columns": ["element", "x", "y", "height_Å"], "atoms": [["Sr", 0.8717, 0.7433, -1.621], ["Sr", 0.1283, 0.2567, 1.621], ["C", 0.5697, 0.1394, -0.371], ["C", 0.4303, 0.8606, 0.371]], "relaxed_in": "r²SCAN+rVV10"}, "bulk_crystal": {"cell": {"a": 7.667, "b": 3.987, "c": 7.23, "beta": 91.24}, "sites": [["Sr", "4i", 0.1353, 0, 0.2297], ["C", "4i", 0.432, 0, 0.0493]], "relaxed_in": "r²SCAN+rVV10", "starting_structure": "a calculated one from the Alexandria database"}}, "ground_state": {"method": "r²SCAN+rVV10", "program": "dft", "energy_above_hull_meV_per_atom": 71, "magnetic_order": "none"}, "notes_on_the_results": {"notes": ["Those differ slightly, which adds to the error of any difference between the runs, and can by itself fail a check.", "By an estimate from runs of rigid layers, the crystal would gain 1.0 meV/Å² by sliding its layers to another stacking.", "The shortest contact between the crystal's layers is Sr–Sr, which may be partly a chemical bond, unlike those in the van der Waals crystals of our tests."]}, "run_times": {"this_property": ["r²SCAN+rVV10 single point, 5 runs (4 atoms, 1,764 k-points): 9 to 17 s each on 16 vCPUs (AMD EPYC), summing to 59 s.", "r²SCAN+rVV10 single point, 2 runs (4 atoms, 196 k-points, cell with vacuum): 13 to 15 s each on 4 vCPUs (AMD EPYC).", "r²SCAN+rVV10 relaxation in a fixed cell, 4 runs (4 atoms, 196 k-points, cell with vacuum): from 19 s (3 steps) to 29 s (6 steps) on 16 vCPUs, summing to 1.7 min.", "r²SCAN+rVV10 single point with band energies (4 atoms, 196 k-points, bands at 250 k-points, cell with vacuum): 12 s on 16 vCPUs (AMD EPYC).", "Together these used 47 vCPU-minutes."]}}